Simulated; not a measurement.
{"formula": "Fe2CoAl", "space_group": "P4mm", "property": "magnetic ground state among collinear orders", "method": {"name": "r²SCAN", "program": "dft", "known_error": "On metals of V to Ni other than oxides and halides in our tests, it told rightly whether a magnet has a net moment or is an antiferromagnet in 82 of 96, made strong magnets' net moments 14% too large on average, and gave moments to 13 of 22 that have no magnetic order. Its competing phases and elements may have used any of our builds. Put on one zero, their energies agreed within 0.13 meV per atom in nine of ten, but about one magnetic run in fifty ended in another state."}, "notes": ["The moments are spins alone, and a site's is that within a sphere whose radius is about 0.4 of its atom's shortest bond.", "A label such as Fe1 counts that element's sites, in the structure's order.", "r²SCAN puts the magnetic metals Cr, Fe and Co too low in energy beside many of their compounds, so one that has been made can seem unstable, most of all where that element is among its competing phases.", "Plain r²SCAN's moments in the antiferromagnetic metals that we tested were about right where the measured ones are large, but 1 to 2 μB too high where those are about 2 μB or less. Plain r²SCAN also gives moments, small or large, to many metals that have no magnetic order."], "caution": "Some of these results are doubtful; see the notes after them.", "structure": {"cell": {"a": 2.9, "c": 5.615}, "sites": [["Fe", "1a", 0, 0, 0], ["Fe", "1b", 0.5, 0.5, 0.2456], ["Co", "1a", 0, 0, 0.4828], ["Al", "1b", 0.5, 0.5, 0.7376]], "relaxed_in": "r²SCAN", "starting_structure": "a calculated one from the Alexandria database"}, "values": {"magnetic_order": "antiferromagnetic", "kind_of_order_is_decided_in_this_method": true, "net_moment_μB_per_formula_unit": 0.0, "site_moments_μB": {"Fe1": [2.43, -2.43], "Fe2": [2.93, -2.93], "Co": [1.49, -1.49]}, "list_of_orders": [{"order": "the ground state's order (spins opposed in none of the Co–Fe2 pairs at 2.45 Å, none of the Co–Fe1 pairs at 2.71 Å, all at 2.90 Å and all of the Co–Fe2 pairs at 4.74 Å)", "energy_meV_per_magnetic_atom": -31}, {"order": "parallel spins", "energy_meV_per_magnetic_atom": 0}, {"order": "spins opposed in none of the Co–Fe2 pairs at 2.45 Å and all at 4.74 Å (3.0 μB on only half of the Fe)", "energy_meV_per_magnetic_atom": 81}]}, "ground_state": {"method": "r²SCAN", "program": "dft", "energy_above_hull_meV_per_atom": 83}, "notes_on_the_results": {"notes": ["By their coarse meshes of k-points, the list's energies can be several meV off.", "Another structure of this formula, one from OQMD in space group F-43m, lies 13 meV per atom below the crystal.", "Spins are parallel out to 2.71 Å, and opposed in all of the Co–Fe1 pairs at 2.90 Å and in none at 3.97 Å. The spins form (001) layers 1.3 to 2.9 Å apart, three up and three down.", "This is the lowest state found from 17 collinear starts. The list's distances and energies, per Fe or Co atom, are from rougher runs with fewer k-points, on the structure relaxed from parallel spins. With the two compared states relaxed and with the full k-points, this state lies 32 meV per Fe or Co atom below parallel spins. The list leaves out further states, from +99 up."]}}